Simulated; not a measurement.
{"formula": "W4Cr9", "space_group": "R-3m", "property": "magnetic ground state among collinear orders", "method": {"name": "r²SCAN", "program": "dft", "known_error": "On metals of V to Ni other than oxides and halides in our tests, it told rightly whether a magnet has a net moment or is an antiferromagnet in 82 of 96, made strong magnets' net moments 14% too large on average, and gave moments to 13 of 22 that have no magnetic order. Its competing phases and elements may have used any of our builds. Put on one zero, their energies agreed within 0.13 meV per atom in nine of ten, but about one magnetic run in fifty ended in another state."}, "notes": ["The moments are spins alone, and a site's is that within a sphere whose radius is about 0.4 of its atom's shortest bond.", "A label such as Cr2 counts that element's sites, in the structure's order.", "The values with spin–orbit coupling rest on a further run, with no atom moved and the spins started along c. All the others leave it out.", "r²SCAN puts the magnetic metals Cr, Fe and Co too low in energy beside many of their compounds, so one that has been made can seem unstable, most of all where that element is among its competing phases.", "Plain r²SCAN's moments in the antiferromagnetic metals that we tested were about right where the measured ones are large, but 1 to 2 μB too high where those are about 2 μB or less. Plain r²SCAN also gives moments, small or large, to many metals that have no magnetic order."], "caution": "Some of these results are doubtful; see the notes after them.", "values": {"magnetic_order": "antiferromagnetic", "kind_of_order_is_decided_in_this_method": true, "net_moment_μB_per_formula_unit": 0.0, "site_moments_μB": {"Cr2": [1.99, -1.99], "Cr3": [0.04, -0.04]}, "with_spin_orbit": {"sizes_of_spin_moments_μB": {"Cr": {"from": 0.0, "to": 1.98}}}, "without_it_on_the_same_k_points": {"sizes_of_spin_moments_μB": {"Cr": {"from": 0.0, "to": 1.99}}}, "list_of_orders": [{"order": "the ground state's order (spins opposed in all of the Cr2–Cr2 pairs at 2.23 Å, none at 4.72 Å and all at 6.99 Å)", "energy_meV_per_magnetic_atom": -163}, {"order": "spins opposed in all of the Cr2–Cr2 pairs at 2.23 Å, none at 4.72 Å and none at 6.99 Å", "energy_meV_per_magnetic_atom": -154}, {"order": "spins opposed in all of the Cr2–Cr2 pairs at 2.23 Å, 2/3 at 4.72 Å and 2/3 at 6.99 Å", "energy_meV_per_magnetic_atom": -107}, {"order": "spins opposed in none of the Cr2–Cr2 pairs at 2.23 Å, 2/3 at 4.72 Å and 2/3 at 6.99 Å (0.4 μB on Cr)", "energy_meV_per_magnetic_atom": -2.7}, {"order": "no moments", "energy_meV_per_magnetic_atom": 0}]}, "structure": {"cell": {"a": 4.733, "c": 26.164}, "sites": [["W", "6c", 0, 0, 0.1671], ["W", "6c", 0, 0, 0.3494], ["Cr", "3a", 0, 0, 0], ["Cr", "6c", 0, 0, 0.4558], ["Cr", "18h", 0.1655, 0.8345, 0.7433]], "relaxed_in": "r²SCAN", "starting_structure": "a calculated one from the Open Quantum Materials Database"}, "ground_state": {"method": "r²SCAN", "program": "dft", "energy_above_hull_meV_per_atom": 255}, "notes_on_the_results": {"notes": ["By their coarse meshes of k-points, the list's energies can be several meV off.", "Spins are opposed in all of the Cr2–Cr2 pairs at 2.32 Å. The spins form alternating (001) layers, 2.3 to 6.4 Å apart.", "This is the lowest state found from 20 collinear starts. The list's distances and energies, per magnetic atom, are from rougher runs with fewer k-points, on the structure relaxed from parallel spins. With the two compared states relaxed and with the full k-points, this state lies 189 meV per magnetic atom below the state without moments. The atoms that count as magnetic here are 2/9 of the Cr."]}}